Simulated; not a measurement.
{"formula": "Mn5V(PO4)6", "space_group": "P1", "property": "electric field gradients and quadrupole couplings", "method": {"name": "r²SCAN+U (U = 1.7 eV on Mn and 1 eV on V)", "program": "dft", "known_error": "In our tests on 74 crystals, none a known magnet or with a U, 83 quadrupole couplings lay typically 10% from the measured ones, but small ones can be far off, and in four salts with nearly degenerate d orbitals Fe's Mössbauer splittings were mostly 1.6 to 3 times too large."}, "notes": ["The gradients are for atoms at rest. Vzz is the tensor's principal value of largest size. A coupling is the size of eQVzz/h, for the isotope's tabulated quadrupole moment Q (Stone, IAEA, INDC(NDS)-0833, 2021). A site's number counts its element's sites in the structure's order.", "The gradients are those of the magnetic state, whose order, uneven filling of the orbitals or slight distortion can give a site a gradient or an asymmetry that the structure's symmetry forbids. Where it makes a site's atoms differ, the largest is given. An NQR line leaves out the hyperfine field of that order, which would split it.", "The remaining notes are on the crystal's structure and ground state.", "In our tests on oxides, the gap in r²SCAN with a U missed measured ones by 0.5 eV on average, and was about as often too wide as too narrow.", "r²SCAN+U can choose the wrong magnetic order, or give one to a crystal that really has none.", "With a U, an order of the d orbitals can distort a crystal far more than it really does."], "caution": "Some of these results are doubtful; see the notes after them.", "values": {"sites": {"Mn1": {"Vzz_1e21_V_per_m2": -7.49, "asymmetry": 0.15, "isotope": "55Mn", "quadrupole_coupling_size_MHz": 59.7, "highest_NQR_line_MHz": 17.8}, "Mn2": {"Vzz_1e21_V_per_m2": -4.94, "asymmetry": 0.76, "isotope": "55Mn", "quadrupole_coupling_size_MHz": 39.4, "highest_NQR_line_MHz": 10.8}, "Mn3": {"Vzz_1e21_V_per_m2": 0.82, "asymmetry": 0.53, "isotope": "55Mn", "quadrupole_coupling_size_MHz": 6.54, "highest_NQR_line_MHz": 1.87}, "Mn4": {"Vzz_1e21_V_per_m2": -4.81, "asymmetry": 0.82, "isotope": "55Mn", "quadrupole_coupling_size_MHz": 38.4, "highest_NQR_line_MHz": 10.4}, "Mn5": {"Vzz_1e21_V_per_m2": -7.82, "asymmetry": 0.25, "isotope": "55Mn", "quadrupole_coupling_size_MHz": 62.4, "highest_NQR_line_MHz": 18.5}, "V": {"Vzz_1e21_V_per_m2": -10.6, "asymmetry": 0.24, "Vzz_axis": "at 58° to its shortest bond (to O)", "isotope": "51V", "quadrupole_coupling_size_MHz": 13.3, "highest_NQR_line_MHz": 2.84}, "P1": {"Vzz_1e21_V_per_m2": -2.59, "asymmetry": 0.71}, "P2": {"Vzz_1e21_V_per_m2": 1.19, "asymmetry": 0.01}, "P3": {"Vzz_1e21_V_per_m2": -2.41, "asymmetry": 0.92}, "P4": {"Vzz_1e21_V_per_m2": -2.01, "asymmetry": 0.81}, "P5": {"Vzz_1e21_V_per_m2": 1.07, "asymmetry": 0.1}, "P6": {"Vzz_1e21_V_per_m2": -1.99, "asymmetry": 0.7}, "O1": {"Vzz_1e21_V_per_m2": 9.99, "asymmetry": 0.17, "isotope": "17O", "quadrupole_coupling_size_MHz": 6.19, "highest_NQR_line_MHz": 1.85}, "O2": {"Vzz_1e21_V_per_m2": 11.0, "asymmetry": 0.2, "isotope": "17O", "quadrupole_coupling_size_MHz": 6.82, "highest_NQR_line_MHz": 2.03}, "O3": {"Vzz_1e21_V_per_m2": 11.2, "asymmetry": 0.21, "isotope": "17O", "quadrupole_coupling_size_MHz": 6.95, "highest_NQR_line_MHz": 2.07}, "O4": {"Vzz_1e21_V_per_m2": 9.19, "asymmetry": 0.25, "isotope": "17O", "quadrupole_coupling_size_MHz": 5.69, "highest_NQR_line_MHz": 1.69}, "O5": {"Vzz_1e21_V_per_m2": -10.3, "asymmetry": 0.94, "isotope": "17O", "quadrupole_coupling_size_MHz": 6.41, "highest_NQR_line_MHz": 1.71}, "O6": {"Vzz_1e21_V_per_m2": 10.4, "asymmetry": 0.96, "isotope": "17O", "quadrupole_coupling_size_MHz": 6.46, "highest_NQR_line_MHz": 1.72}, "O7": {"Vzz_1e21_V_per_m2": 9.2, "asymmetry": 0.62, "isotope": "17O", "quadrupole_coupling_size_MHz": 5.69, "highest_NQR_line_MHz": 1.61}, "O8": {"Vzz_1e21_V_per_m2": -10.5, "asymmetry": 0.95, "isotope": "17O", "quadrupole_coupling_size_MHz": 6.48, "highest_NQR_line_MHz": 1.73}, "O9": {"Vzz_1e21_V_per_m2": 9.46, "asymmetry": 0.55, "isotope": "17O", "quadrupole_coupling_size_MHz": 5.86, "highest_NQR_line_MHz": 1.67}, "O10": {"Vzz_1e21_V_per_m2": 9.08, "asymmetry": 0.6, "isotope": "17O", "quadrupole_coupling_size_MHz": 5.62, "highest_NQR_line_MHz": 1.59}, "O11": {"Vzz_1e21_V_per_m2": 9.08, "asymmetry": 0.14, "isotope": "17O", "quadrupole_coupling_size_MHz": 5.62, "highest_NQR_line_MHz": 1.68}, "O12": {"Vzz_1e21_V_per_m2": 11.2, "asymmetry": 0.21, "isotope": "17O", "quadrupole_coupling_size_MHz": 6.92, "highest_NQR_line_MHz": 2.06}, "O13": {"Vzz_1e21_V_per_m2": 11.0, "asymmetry": 0.2, "isotope": "17O", "quadrupole_coupling_size_MHz": 6.79, "highest_NQR_line_MHz": 2.02}, "O14": {"Vzz_1e21_V_per_m2": 12.3, "asymmetry": 0.25, "isotope": "17O", "quadrupole_coupling_size_MHz": 7.59, "highest_NQR_line_MHz": 2.25}, "O15": {"Vzz_1e21_V_per_m2": 12.7, "asymmetry": 0.21, "isotope": "17O", "quadrupole_coupling_size_MHz": 7.83, "highest_NQR_line_MHz": 2.33}, "O16": {"Vzz_1e21_V_per_m2": 12.3, "asymmetry": 0.27, "isotope": "17O", "quadrupole_coupling_size_MHz": 7.63, "highest_NQR_line_MHz": 2.26}, "O17": {"Vzz_1e21_V_per_m2": 9.34, "asymmetry": 0.5, "isotope": "17O", "quadrupole_coupling_size_MHz": 5.78, "highest_NQR_line_MHz": 1.66}, "O18": {"Vzz_1e21_V_per_m2": 9.79, "asymmetry": 0.84, "isotope": "17O", "quadrupole_coupling_size_MHz": 6.06, "highest_NQR_line_MHz": 1.65}, "O19": {"Vzz_1e21_V_per_m2": 9.72, "asymmetry": 0.91, "isotope": "17O", "quadrupole_coupling_size_MHz": 6.02, "highest_NQR_line_MHz": 1.62}, "O20": {"Vzz_1e21_V_per_m2": 9.85, "asymmetry": 0.88, "isotope": "17O", "quadrupole_coupling_size_MHz": 6.1, "highest_NQR_line_MHz": 1.65}, "O21": {"Vzz_1e21_V_per_m2": 9.84, "asymmetry": 0.82, "isotope": "17O", "quadrupole_coupling_size_MHz": 6.09, "highest_NQR_line_MHz": 1.66}, "O22": {"Vzz_1e21_V_per_m2": 9.61, "asymmetry": 0.44, "isotope": "17O", "quadrupole_coupling_size_MHz": 5.95, "highest_NQR_line_MHz": 1.72}, "O23": {"Vzz_1e21_V_per_m2": 9.85, "asymmetry": 0.16, "isotope": "17O", "quadrupole_coupling_size_MHz": 6.1, "highest_NQR_line_MHz": 1.82}, "O24": {"Vzz_1e21_V_per_m2": 10.1, "asymmetry": 0.14, "isotope": "17O", "quadrupole_coupling_size_MHz": 6.23, "highest_NQR_line_MHz": 1.86}}}, "structure": {"cell": {"a": 8.344, "b": 8.432, "c": 8.528, "alpha": 60.42, "beta": 61.22, "gamma": 89.98}, "sites": [["Mn", "1a", 0, 0, 0], ["Mn", "1a", 0.0672, 0.3502, 0.2964], ["Mn", "1a", 0.499, 0.4976, 0.007], ["Mn", "1a", 0.5671, 0.8534, 0.2906], ["Mn", "1a", 0.6382, 0.2082, 0.5865], ["V", "1a", 0.1356, 0.7133, 0.58], ["P", "1a", 0.3169, 0.8088, 0.0894], ["P", "1a", 0.3201, 0.3941, 0.7932], ["P", "1a", 0.3241, 0.1108, 0.4925], ["P", "1a", 0.8039, 0.8875, 0.515], ["P", "1a", 0.8161, 0.3139, 0.7968], ["P", "1a", 0.8294, 0.6107, 0.0716], ["O", "1a", 0.0038, 0.6839, 0.8446], ["O", "1a", 0.131, 0.8409, 0.1078], ["O", "1a", 0.1379, 0.2308, 0.9246], ["O", "1a", 0.1414, 0.0678, 0.6919], ["O", "1a", 0.3082, 0.6114, 0.1139], ["O", "1a", 0.3138, 0.4157, 0.9671], ["O", "1a", 0.3167, 0.7757, 0.2864], ["O", "1a", 0.3184, 0.2772, 0.3], ["O", "1a", 0.3214, 0.5897, 0.6274], ["O", "1a", 0.3301, 0.9416, 0.4635], ["O", "1a", 0.4981, 0.9658, 0.891], ["O", "1a", 0.5032, 0.3656, 0.6585], ["O", "1a", 0.5087, 0.1601, 0.4757], ["O", "1a", 0.6319, 0.3514, 0.9176], ["O", "1a", 0.6317, 0.7289, 0.7382], ["O", "1a", 0.6396, 0.5404, 0.1043], ["O", "1a", 0.7768, 0.9009, 0.3459], ["O", "1a", 0.8049, 0.1201, 0.9724], ["O", "1a", 0.8085, 0.7777, 0.102], ["O", "1a", 0.8267, 0.083, 0.4896], ["O", "1a", 0.8318, 0.3031, 0.6147], ["O", "1a", 0.8608, 0.4529, 0.235], ["O", "1a", 0.9958, 0.8506, 0.4787], ["O", "1a", 0.9972, 0.4723, 0.6831]], "relaxed_in": "r²SCAN+U (U = 1.7 eV on Mn and 1 eV on V)", "starting_structure": "a calculated one from the Materials Project"}, "ground_state": {"method": "r²SCAN+U", "program": "dft", "energy_above_hull_meV_per_atom": 41, "magnetic_order": "ferrimagnetic"}, "notes_on_the_results": {"notes": ["By Löwdin's projections, V's d orbitals hold 3.07 electrons, and dxy + dx²−y² − (dxz + dyz)/2 − dz² is −0.60, with z along the axis of Vzz. These counts move charge from anions to cations, so they compare only between sites with like neighbours, and to about 0.03 electron. A positive imbalance makes Vzz more positive, but uneven p orbitals, which aren't counted, often outweigh it.", "Where the asymmetry is near 1, Vzz's sign and axis say little.", "The remaining notes are on the crystal's structure and ground state.", "The crystal's relaxation began in space group R3 with 36 atoms in the primitive cell, and didn't keep that symmetry.", "The electrons with a U may settle in several states, and this is the lowest that a search found in this cell."]}, "run_times": {"this_property": ["r²SCAN+U single point with electric field gradients (36 atoms, 5×5×5 k-mesh, spin-polarised): 6.0 min on 16 vCPUs (Intel Xeon).", "r²SCAN+U single point (36 atoms, 5×5×5 k-mesh, spin-polarised): 5.9 min on 16 vCPUs (Intel Xeon).", "Together these used 3.2 vCPU-hours."]}}